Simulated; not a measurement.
{"formula": "Ta3WB4", "space_group": "Pm", "property": "relaxed structure and formation energy", "method": {"name": "r²SCAN", "program": "dft", "known_error": "On alloys and other crystals with few anions or none in our tests, it missed measured formation enthalpies by 0.05 eV per atom and volumes by 1.5% on average. Its competing phases and elements may have used any of our builds. Put on one zero, their energies agreed within 0.13 meV per atom in nine of ten, but about one magnetic run in fifty ended in another state."}, "notes": ["A learned potential took the relaxation's first steps, and DFT finished it. No distortion of lower symmetry was looked for, except any that an order of spins or orbitals brings, so the crystal may be unstable against one.", "The values with spin–orbit coupling rest on a further run, with no atom moved. All the others leave it out.", "The hull is built from a list of measured and predicted phases of these elements, in the same method. Most of those were relaxed by a learned potential and then loosely by DFT, which in a few left the potential's cell as it was.", "In our tests the cohesive energies of 22 transition metals missed by 0.4 eV per atom on average, and a compound carries its elements' errors in proportion.", "The states at the Fermi level are averaged over about 0.1 eV.", "A label such as Ta1 counts that element's sites, in the structure's order.", "The formation energy is relative to bcc Ta, bcc W and α-rhombohedral B.", "Our list of phases has no other structure of this formula, so none was compared."], "values": {"formation_energy_eV_per_atom": -0.764, "energy_above_hull_meV_per_atom": 0, "cohesive_energy_eV_per_atom": 7.84, "band_gap_eV": 0.0, "states_at_fermi_level_per_eV_per_atom": 0.25, "unenhanced_sommerfeld_coefficient_mJ_per_K2_per_mol_of_atoms": 0.59, "density_g_per_cm3": 14.54, "volume_Å3_per_atom": 10.99, "magnetic_order": "none", "formation_energy_with_spin_orbit_eV_per_atom": -0.764, "band_gap_with_spin_orbit_eV": 0.0, "states_at_fermi_level_with_spin_orbit_per_eV_per_atom": 0.25, "dimensions_of_bonding": 3, "is_polar": true, "nearest_neighbours_Å": {"B–B": 1.89, "W–B": 2.35, "Ta–B": 2.36}, "neighbours": {"Ta1": "7 B at 2.38 to 2.53 Å, 2 W at 2.87 Å and 8 Ta at 2.94 to 3.27 Å", "Ta2": "7 B at 2.36 to 2.53 Å, 6 Ta at 2.87 to 3.27 Å and 4 W (2 at 2.93 and 2 at 2.94 Å)", "Ta3": "7 B at 2.37 to 2.54 Å, 8 Ta (2 at 2.87, 4 at 2.94 and 2 at 3.15 Å) and 2 W at 3.24 and 3.25 Å", "W": "7 B at 2.35 to 2.56 Å, 8 Ta at 2.87 to 3.25 Å and 2 W at 3.15 Å", "B1, B2 and B3": "2 B at 1.89 Å (113° apart), 2 W at 2.35 to 2.56 Å and 5 Ta at 2.36 to 2.53 Å", "B4": "2 B at 1.89 Å (113° apart), 6 Ta (4 at 2.38, 1 at 2.39 and 1 at 2.54 Å) and 1 W at 2.39 Å"}, "lowest_mixture_of_other_formulas": [{"formula": "Ta4WB5", "space_group": "Cmcm", "share_of_atoms": 0.833, "formation_energy_eV_per_atom": -0.788, "structure_is_from": "our own calculations"}, {"formula": "TaWB2", "space_group": "Amm2", "share_of_atoms": 0.167, "formation_energy_eV_per_atom": -0.642, "structure_is_by_analogy": true}], "energy_above_that_mixture_meV_per_atom": 0}, "structure": {"cell": {"a": 4.615, "b": 3.151, "c": 6.049, "beta": 90.4}, "sites": [["Ta", "1a", 0, 0, 0], ["Ta", "1a", 0.2552, 0, 0.4972], ["Ta", "1b", 0.499, 0.5, 0.8481], ["W", "1b", 0.7551, 0.5, 0.3483], ["B", "1a", 0.485, 0, 0.1413], ["B", "1a", 0.7725, 0, 0.6366], ["B", "1b", 0.2765, 0.5, 0.2078], ["B", "1b", 0.9814, 0.5, 0.7048]], "relaxed_in": "r²SCAN", "before_relaxation": {"source": "a guess, made by putting other elements into another crystal's structure, and relaxing or resizing it with learned potentials", "space_group": "Pm", "cell": {"a": 4.617, "b": 3.154, "c": 6.051, "beta": 90.31}, "sites": [["Ta", "1a", 0, 0, 0], ["Ta", "1a", 0.2511, 0, 0.4976], ["Ta", "1b", 0.5, 0.5, 0.8496], ["W", "1b", 0.7501, 0.5, 0.3504], ["B", "1a", 0.4817, 0, 0.144], ["B", "1a", 0.7703, 0, 0.6392], ["B", "1b", 0.2735, 0.5, 0.2072], ["B", "1b", 0.9791, 0.5, 0.704]]}}, "notes_on_the_results": {"notes": ["The relaxed crystal is itself among the listed phases, one built by analogy with a form of Ti₃MoB₄.", "No lower state came from starting with parallel or opposed spins."]}, "run_times": {"relaxation_and_ground_state": ["The learned potential PET-MAD, first guess at the structure, which DFT may not use (8 atoms): 13 s on 4 vCPUs (AMD EPYC).", "r²SCAN single point, 7 runs (8 atoms): from 9 s (360 k-points, light settings) to 21 s (360 k-points, spin-polarised, light settings) on 4 vCPUs (AMD EPYC), summing to 93 s.", "r²SCAN single point, 5 runs: from 8 s (8 atoms, 960 k-points) to 16 s (16 atoms, 192 k-points, spin-polarised, light settings) on 16 vCPUs (AMD EPYC), summing to 63 s.", "r²SCAN relaxation, 2 runs (8 atoms): 10 s (384 k-points, 6 steps) and 17 s (960 k-points, 4 steps) on 16 vCPUs (AMD EPYC).", "r²SCAN single point with band energies (8 atoms, 490 k-points, bands at 669 k-points): 16 s on 16 vCPUs (AMD EPYC).", "r²SCAN single point with density of states (8 atoms, 252 k-points, 2,016-point k-mesh for the density of states): 8 s on 16 vCPUs (AMD EPYC).", "r²SCAN+SOC single point with density of states (8 atoms, 252 k-points, 2,016-point k-mesh for the density of states): 29 s on 16 vCPUs (AMD EPYC).", "Together these used 45 vCPU-minutes."]}}